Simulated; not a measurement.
{"molecule": "Rh(O)H", "what": "The cross section and rate for the ionisation of hydridooxorhodium by electrons, with its polarisability, in the gas", "formula": "HORh", "about": "Each species is calculated as one molecule in vacuum, in its lowest form found. Molecules are chosen to fill series, and some have never been made.", "series": ["The ions of M(O)H, in the gas", "The ions of Rh(O)X, in the gas", "The ions of Rh(O)Hₙ, in the gas"], "method": {"structure": "The lowest form found of the neutral, a triplet, from starts that the learned potential OrbMol-v2 proposed. It was relaxed in ωB97X-D3(BJ), in PySCF.", "cross_section": "The binary-encounter-Bethe (BEB) model of Kim and Rudd (Phys. Rev. A 50, 3954), a formula with no fitted constant, on the binding and kinetic energies of Hartree–Fock orbitals from PySCF 2.15.1. Those are in def2-TZVP. The level with the largest share (76%) of the orbital that ωB97X-D3(BJ)'s ion lacks is moved to ωB97M-V's vertical ionisation energy, as is any that lies above that, and the others keep Hartree–Fock's energies, which are often too deep. The rates depend strongly on those levels, so they're rougher than the peak. It's the total over all the ions that a collision gives, but leaves out excitation followed by autoionisation. Orbitals of like energies are listed together. Atoms beyond Ne have that basis uncontracted, and SBKJC core potentials, after Huo and Kim (Chem. Phys. Lett. 319, 576). Ionisation from those cores is left out.", "on_G₀W₀'s_levels": "The same sum, on ωB97X-D3(BJ)'s orbitals in that basis, with their binding energies from PySCF's G₀W₀ (density-fitted, by analytic continuation), and with no level moved. Each estimates a band of the photoelectron spectrum, without spin–orbit coupling, though beyond about 20 eV a real band often breaks up into satellites. Levels that DFT puts deeper than 40 eV only keep DFT's energies, and are marked so. A level's make-up is Löwdin's, in the free atoms' orbitals. Each spin has levels of its own, which only roughly stand for the ion's multiplets.", "dipole_and_polarisability": "ωB97M-V without its VV10 term, in PySCF, with all electrons in x2c-TZVPPall and diffuse functions. The polarisability is the electronic part alone, from the dipole in small static fields."}, "checks_against_measurements": ["On 1 measured peak cross section of a transition metal's compound, BEB on Hartree–Fock's levels is off by 0.30 Å² (2.0%), but that is too few to judge. BEB on G₀W₀'s levels is off by 9.7%.", "The rates, and the cross sections away from the peak, aren't checked.", "On 23 measured first photoelectron bands of transition metals' compounds (mostly closed shells), G₀W₀ is off by a mean of 0.25 eV (2.6%) and at most 0.7 eV, which passes the limit of 5% that was set beforehand. Their deeper levels aren't checked.", "On 16 measured polarisabilities (of hydrides, halides, three metallocenes and OsO4), ωB97M-V is off by a mean of 0.31 Å³ (3.6%), which passes the limit of 6% that was set beforehand, as do its trends. It had no case like this one, so this counts as unchecked."], "vertical_ionisation_energy_eV": {"ωB97M-V": 9.3, "PBE0-D3(BJ)": 9.23, "r²SCAN-D4": 9.17, "B2GP-PLYP-D3(BJ)": 9.58, "CCSD(T)": 9.29}, "Hartree–Fock_orbitals_[binding_eV,kinetic_eV,electrons]": [[9.9, 41.8, 1], [9.9, 50.2, 1, "moved to the ionisation energy"], [11.9, 74.9, 1], [12.3, 81.5, 1], [12.6, 60.9, 1], [12.7, 78.3, 2], [13.1, 55.6, 1], [13.6, 50.2, 1], [13.8, 55.3, 1], [15.4, 69.1, 1], [16.3, 68.9, 1], [17.6, 66.1, 1], [18.7, 66.8, 1], [31.7, 80.4, 1], [36.3, 86.1, 1], [64.3, 64.8, 3], [66.3, 65.0, 2], [67.8, 64.6, 1], [102.0, 43.3, 1], [104.0, 43.2, 1], [560.4, 794.6, 2]], "BEB_cross_section_Å²": {"10 eV": 0.0483, "12 eV": 0.291, "15 eV": 1.02, "20 eV": 2.47, "30 eV": 4.51, "50 eV": 6.25, "70 eV": 6.75, "100 eV": 6.8, "200 eV": 5.76, "500 eV": 3.59, "1000 eV": 2.23}, "its_peak": {"eV": 86, "Å²": 6.84}, "BEB_rate_coefficient_for_Maxwellian_electrons_m³_per_s": {"kT = 2 eV": {"value": 1.7e-16, "with_the_methods'_highest_and_lowest_ionisation_energies": [1.6e-16, 1.8e-16]}, "kT = 3 eV": {"value": 1.4e-15, "with_the_methods'_highest_and_lowest_ionisation_energies": [1.3e-15, 1.4e-15]}, "kT = 5 eV": {"value": 8.9e-15, "with_the_methods'_highest_and_lowest_ionisation_energies": [8.7e-15, 9e-15]}, "kT = 10 eV": {"value": 4.6e-14, "with_the_methods'_highest_and_lowest_ionisation_energies": [4.5e-14, 4.6e-14]}}, "on_G₀W₀'s_levels": {"G₀W₀_levels_[binding_eV,kinetic_eV,electrons,make-up]": [[9.0, 58.8, 1, "58% Rh 4d"], [9.5, 52.2, 1, "46% Rh 4d, 24% Rh 5s"], [10.0, 76.2, 3, "71% Rh 4d, 27% O 2p"], [10.8, 74.7, 1, "100% Rh 4d"], [12.2, 49.6, 1, "43% Rh 4d, 27% H 1s"], [12.3, 59.9, 1, "56% O 2p, 44% Rh 4d"], [12.7, 48.3, 1, "47% Rh 4d, 34% H 1s"], [12.9, 56.9, 1, "43% Rh 4d, 41% O 2p"], [13.9, 65.9, 1, "44% O 2p, 41% Rh 4d"], [14.4, 64.7, 1, "46% Rh 4d, 45% O 2p"], [14.4, 64.8, 1, "56% O 2p, 43% Rh 4d"], [14.8, 69.7, 1, "55% O 2p, 40% Rh 4d"], [27.6, 83.0, 1, "86% O 2s"], [29.3, 85.6, 1, "87% O 2s"], [56.9, 65.5, 2, "100% Rh 4p", "DFT's"], [57.9, 65.1, 3, "99% Rh 4p", "DFT's"], [59.8, 65.0, 1, "98% Rh 4p", "DFT's"], [91.2, 43.9, 2, "98% Rh 4s", "DFT's"], [524.1, 793.9, 2, "100% O 1s", "DFT's"]], "BEB_cross_section_Å²": {"10 eV": 0.0908, "12 eV": 0.582, "15 eV": 1.64, "20 eV": 3.47, "30 eV": 5.77, "50 eV": 7.66, "70 eV": 8.17, "100 eV": 8.14, "200 eV": 6.8, "500 eV": 4.19, "1000 eV": 2.59}, "its_peak": {"eV": 82, "Å²": 8.22}, "BEB_rate_coefficient_for_Maxwellian_electrons_m³_per_s": {"kT = 2 eV": 3e-16, "kT = 3 eV": 2.2e-15, "kT = 5 eV": 1.3e-14, "kT = 10 eV": 6.1e-14}, "agreement": "Its first level, at 8.99 eV, is 3% below ωB97M-V's vertical ionisation energy. Its peak is 20% above that on Hartree–Fock's levels, and its rate at kT = 3 eV is 57% above theirs."}, "in_ωB97M-V": {"dipole_moment_D": 3.49, "mean_polarisability_Å³": 6.14}, "atoms_in_ωB97X-D3(BJ)_Å": "Rh 0.000 0.000 0.000; O -0.562 -0.013 1.574; H 0.620 -1.424 -0.205", "run_times": ["ωB97X-D3(BJ) relaxations of a neutral species, with its vibrations, and its single points in four functionals and with spin–orbit coupling, and its ions at that structure, its Hartree–Fock orbitals and its dipole in small fields, in PySCF (3 atoms): 331 s on 4 vCPUs (Intel Xeon).", "ωB97X-D3(BJ) single points of a neutral and its cation, with the neutral's Hartree–Fock orbitals and G0W0 levels, in PySCF (3 atoms): 11 s on 4 vCPUs (AMD EPYC)."]}